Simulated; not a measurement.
{"step": "MoO2(NH)Cl* → MoO2(NH)* + Cl*", "face": "β-Mo₂N(001)", "about": "Part of a network of reactions for the thermal atomic layer deposition of Mo2N on itself. The slab was cut from the crystal at rev-vdW-DF2's lattice (a = 4.244, c = 7.987 Å), and is 10.3 Å thick, with its lowest 67% of atoms held and Mo and N outermost. In rev-vdW-DF2 it had the lowest surface energy of 12 endings with the film's own formula, of 8 low-index faces that aren't polar, each in its smallest cell. In rev-vdW-DF2's tests of this slab with Cl, CO and an adatom, a finer k-mesh than the energies' moved an energy of adsorption by up to 0.03 eV (1.3%), a wider cell (where the site was the same) by 0.01 eV (0.4%), and more held layers by 0.01 eV (0.6%), where the percentages are of those energies' mean size. In rev-vdW-DF2 3.5% of the bulk crystal's phonon modes are imaginary, down to 125i cm⁻¹, so it may distort, though this slab didn't. By that functional's static energies this ending would take up more N wherever the film is stable, so a lone fragment here binds to a face that would probably be partly covered. Vibrations are taken on a rigid slab, so by the reduced mass the stretch of a bond to one of its N, other than H's, can be a quarter or more too low. The film is taken to be this form of the crystal, though it may grow in another, or be amorphous.", "method": "Plane-wave PAW DFT in our DFT code. rev-vdW-DF2 made the structures and vibrations, from starts that learned potentials proposed, and r²SCAN+rVV10, optB88-vdW and RPBE are single points on those structures. optB88-vdW is close kin to rev-vdW-DF2, so their agreement shows little, and RPBE has no dispersion, so it binds large fragments too weakly. A star marks what is adsorbed. Each fragment is alone in its cell on a clean face, where a film that grows is crowded and rough. Energies are electronic, with no zero-point energy unless they say so. The slab is Mo72N36, with its lowest 72 atoms held, in a cell of 1.08 nm² by 25 Å, with a dipole correction. Its k-mesh is 2×2 shifted for structures and 3×3 shifted for energies, which are extrapolated from a Gaussian smearing of 0.2 eV. Each energy had a search for lower electronic states. rev-vdW-DF2's also tested for a magnet, and the other methods have spin only where it found one. Wavenumbers are with the slab held still, so by the reduced mass the stretch of a bond to one of its atoms is too low, by up to about half where that atom is much the lighter. Reactants and products are each at their lowest found, and apart, from runs that aren't among those timed here. Atoms count as bonded within 1.22 times the sum of their covalent radii plus 0.1 Å, and hollows of different stacking aren't told apart.", "search": "The learned potential PET-MAD began 18 scans and 40 guesses with the bonds half made, and refined the lowest, which it also tried at 24 other places. Another learned potential climbed from 32 copies of the lowest tops. DFT tried 3 of the lowest paths, and a lower one may exist. Moves between sites and conformers are taken to be faster than the step. One calculator jumped between all these structures, which is the likely cause of any warning on its trajectory's energy.", "known_errors": ["Against 15 barriers of small molecules on Ru, Rh, Ir and NiAl, derived from measurements (three are those of functionals that match molecular beams, one of them RPBE), the mean absolute error was 0.41 eV (46% of the mean size) in rev-vdW-DF2, 0.50 (55%) in r²SCAN+rVV10, 0.35 (39%) in optB88-vdW and 0.16 (18%) in RPBE. On average rev-vdW-DF2 put the 7 from the gas 0.56 eV (77%) too low, the 5 splittings on the surface 0.29 eV (31%) too low and the 3 recombinations 0.28 eV (22%) too high. In rev-vdW-DF2, 29 differences between them of over 0.2 eV (0.87 on average) were 58% off, and 86% had the right sign. So rev-vdW-DF2 missed our pass mark (0.2 eV and 25%, with differences under 50% off and 85% right in sign). RPBE met it. Trends between faces are barely tested. No measured case had a halogen, a precursor or a large ligand, or was on Mo or a silicide.", "In all 26 whole reactions that were checked against tabulated enthalpies (of metal halides, carbonyls and RuO₄), all four methods put the way from the gaseous precursor to the film too far uphill, by a mean 1.6 to 1.9 eV a molecule (47% to 57% of the mean size). Their spread doesn't show this error, and how it's shared among the steps is unknown.", "A random 162 steps were searched again on PET-MAD alone, about three times as hard and from another seed. In rev-vdW-DF2 its top was over 0.1 eV lower (about 14% of a typical barrier) in 24, and that much higher in 11. Only 10 of the lower ones were converged saddles that lead to the products, and those were at most 0.5 eV lower.", "As a test of the program alone, VASP made r²SCAN+rVV10 single points on the same structures for 1099 steps of smaller fragments without spin. Its barriers differed from our DFT code's by a mean 0.004 eV (0.6% of their mean size), and by at most 0.03."], "outcome": "The top is a saddle that was converged on DFT's forces, with a negative curvature along its mode. DFT relaxations from its two sides gave the structures before and after it. Those could stop at 0.05 eV/Å, so either may be a shelf and no true minimum.", "top_above_the_reactants_eV": {"rev-vdW-DF2": 0.22, "r²SCAN+rVV10": 0.21, "optB88-vdW": 0.2, "RPBE": 0.19, "range": "0.03 eV, 15% of their mean size (0.02 eV without RPBE)"}, "reaction_energy_eV": {"rev-vdW-DF2": 0.13, "r²SCAN+rVV10": 0.19, "optB88-vdW": 0.12, "RPBE": 0.08, "range": "0.11 eV, 85% of their mean size (0.07 eV without RPBE)", "signs": "agree"}, "rates": {"about": "By transition-state theory, at kT/h over the highest in free energy of the top and the two sides, with no tunnelling, diffusion or count of equivalent paths. Where two fragments meet, a constant is per site, and is to be multiplied by both coverages. The adsorbate's atoms vibrate harmonically on a rigid slab, with imaginary modes and those under 50 cm⁻¹ raised to that, which understates the entropy of what is loosely bound.", "°C": [200, 300, 400], "forward": {"rev-vdW-DF2_zero_point_change_to_the_top_eV": -0.02, "rev-vdW-DF2_prefactor_over_the_top_at_300_°C_per_s": "7.9e+12", "log10_rate_constant_per_s": {"rev-vdW-DF2": [10.7, 11.1, 11.4], "r²SCAN+rVV10": [10.8, 11.2, 11.4], "optB88-vdW": [10.9, 11.3, 11.6], "RPBE": [11.1, 11.4, 11.7], "range": [0.4, 0.3, 0.3], "range_without_RPBE": [0.2, 0.2, 0.2]}}, "backward": {"rev-vdW-DF2_zero_point_change_to_the_top_eV": 0.0, "rev-vdW-DF2_prefactor_over_the_top_at_300_°C_per_s": "1.6e+12", "log10_rate_constant_per_s": {"rev-vdW-DF2": [11.2, 11.4, 11.5], "r²SCAN+rVV10": [11.9, 11.9, 12.0], "optB88-vdW": [11.3, 11.5, 11.6], "RPBE": [11.1, 11.3, 11.4], "range": [0.8, 0.6, 0.6], "range_without_RPBE": [0.7, 0.5, 0.5]}}}, "in_rev-vdW-DF2": {"apart": {"MoO2(NH)Cl*": "Mo to 4 Mo; Cl to 1 Mo; N to 1 Mo; O to 1 Mo (×2)", "MoO2(NH)*": "Mo to 4 Mo; N to 1 Mo; O to 1 Mo (×2)", "Cl*": "Cl to 2 Mo"}, "along_the_path": {"before": {"eV_against_the_top_on_the_structures_mesh": -0.23, "parting_Mo1–Cl2_Å": 2.59, "bonded": "Mo to 4 Mo; Cl to 1 Mo; N to 1 Mo; O to 1 Mo (×2)"}, "top": {"eV_against_the_top_on_the_structures_mesh": 0.0, "parting_Mo1–Cl2_Å": 3.35, "bonded": "Mo to 4 Mo; Cl to 1 Mo; N to 1 Mo; O to 1 Mo (×2)"}, "after": {"eV_against_the_top_on_the_structures_mesh": -0.1, "parting_Mo1–Cl2_Å": 3.96, "bonded": "Mo to 4 Mo; Cl to 2 Mo; N to 1 Mo; O to 1 Mo (×2)"}}, "at_the_top": {"bonds_to_the_slab_Å": {"Mo1–Mo(s)": [2.7, 2.73, 2.74, 3.15], "Cl2–Mo(s)": [2.45], "N3–Mo(s)": [2.01], "O5–Mo(s)": [1.98], "O6–Mo(s)": [2.0]}, "own_bonds_Å": {"Mo1–N3": 1.95, "N3–H4": 1.02, "Mo1–O5": 1.88, "Mo1–O6": 1.83}, "bader_charge_e": -1.83, "bader_charges_e": {"Mo1": 1.54, "Cl2": -0.6, "N3": -1.2, "H4": 0.37, "O5": -1.0, "O6": -0.93}, "work_function_eV": {"clean": 4.15, "with_it": 4.53}, "d_band_centre_of_the_bonded_atoms_when_clean_eV": -0.3, "largest_move_of_a_slab_atom_Å": 0.23, "wavenumbers_cm-1": "79i 87 110 132 201 226 240 246 312 391 409 457 479 656 687 705 780 3406", "structure_Å": "Mo1 0.00 0.00 1.69; Cl2 2.51 2.21 1.90; N3 -0.98 1.67 1.90; H4 -1.02 2.44 2.56; O5 1.58 -1.02 1.83; O6 -1.33 -1.26 1.74; Mo(s) -1.36 -1.27 -0.26; Mo(s) 1.68 1.70 -0.36; Mo(s) -1.25 1.66 -0.09; Mo(s) 1.57 -1.27 -0.14"}}, "doubts": ["Some of these results are doubtful; see the notes after them."], "notes_on_the_results": {"doubts": ["MoO2(NH)Cl* had the program's warning on its electronic state: density in vacuum.", "The top had the program's warning on its electronic state: density in vacuum."]}, "run_times": ["a search for a fragment's poses with the learned potential PET-MAD (114 atoms): 1,569 s on 16 vCPUs (Intel Xeon).", "a search for a step's saddles with the learned potential PET-MAD (114 atoms): 1,074 s on 16 vCPUs (AMD EPYC).", "rev-vdW-DF2 search for a saddle and its ends in our DFT code, with the learned potential PET-MAD choosing the steps, 2 runs (114 atoms): 537 to 928 s each on 16 vCPUs (AMD EPYC).", "rev-vdW-DF2 relaxation of a slab in our DFT code (108 atoms): 56 s on 16 vCPUs (AMD EPYC).", "rev-vdW-DF2 single point on a slab in our DFT code, with a search for lower electronic states, 3 runs (108 to 114 atoms): 35 to 1,142 s each on 16 vCPUs (AMD EPYC, Intel Xeon).", "r²SCAN+rVV10 single point on a slab in our DFT code, with a search for lower electronic states, 2 runs (108 to 114 atoms): 332 to 676 s each on 16 vCPUs (Intel Xeon).", "optB88-vdW single point on a slab in our DFT code, with a search for lower electronic states, 2 runs (108 to 114 atoms): 85 to 247 s each on 16 vCPUs (AMD EPYC, Intel Xeon).", "RPBE single point on a slab in our DFT code, with a search for lower electronic states, 2 runs (108 to 114 atoms): 144 to 180 s each on 16 vCPUs (Intel Xeon).", "searches for saddles and their ends with a learned potential, and not DFT (114 atoms): 30 s on one shared H100.", "rev-vdW-DF2 force constants of an adsorbate by finite differences in our DFT code (114 atoms): 837 s on 16 vCPUs (AMD EPYC)."]}